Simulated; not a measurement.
{"material": "Zr₂Pd on InAlAs₂(110)", "family": "metallic compounds on III–V and II–VI semiconductors", "design": {"semiconductor": "InAlAs2", "face": "(110)", "contact": "Zr2Pd"}, "name": "Zr₂Pd on InAlAs₂(110)", "semiconductor": "InAlAs2", "semiconductor_face": "(110)", "contact": "Zr2Pd", "contact_structure": "relaxed from COD 1522408", "contact_space_group": "I4/mmm", "spin": "none, so any magnetic order is left out", "terminating_element": null, "segregated_element": null, "method": "Periodic cells of alternating semiconductor and contact, each with two interfaces and its own orientation of the contact, which takes the strain. The learned potential PET-MAD chose each cell's endings and arrangement. Our DFT code then relaxed all but the semiconductor's middle in r²SCAN (PAW, 480 eV). A barrier joins r²SCAN's Fermi level to the bulk's HSE06 band edges through the electrostatic potential in that middle, with spin–orbit coupling in the valence edge. It and the interface energy are means of the cell's two interfaces. The interface energy is against the bulk semiconductor and the strained contact, whose strain energy is the learned potential's, at the chemical potentials given, which are in the middle of any range that is left free, and against the pure element for any added atoms. That with no reservoir has each cell at the potentials that favour it least, of those that the two crystals allow with the difference between the two mixed elements held as given. A relaxation has settled once its forces are under 0.12 eV/Å and the next step promises under 0.03 eV, or once they are under 0.35 eV/Å and two steps have gained under 0.03 eV.", "check_against_measurements": {"summary": "This method failed its comparison with measurements on such contacts. Against 47 published barriers of cleanly laid contacts on III–V crystals, nearly all pure metals and two on an antimony-covered face, it was 0.30 eV off (root mean square), and 0.19 eV too low on average. The difference between two contacts on one crystal was 0.22 eV off, which is worse than the 0.17 eV of predicting none, though the difference between two semiconductors under one metal did beat that. These compounds, the ordered alloys and interface energies are unchecked. So these values are this method's, and aren't known to be a real contact's.", "properties": {}}, "notes": ["arsenic's chemical potential is against its layers as r²SCAN relaxed them, which lie much further apart than in grey arsenic", "every interface is clean and at 0 K; the search lets the outer 3 to 4 Å of each crystal mix, which for a reactive metal can take up most or all of the contact, as that may be only 11 Å thick", "the search is short and can miss the lowest arrangement, and the barriers have no image lowering or band bending", "the k-mesh is shifted to leave out the zone's centre, so states at a band's very edge aren't sampled; a negative barrier means that the Fermi level lies in the band, and its size is rough", "VASP supplied the band edges' small steps from the k-mesh to the true extrema, and the spin–orbit shift", "the two mixed elements' chemical potentials differ as the energies of formation of InAs and AlAs do, or as nearly as the contact allows", "InAlAs₂ is an ordered crystal, which stands for the alloy with equal parts"], "caution": "Some of these results are doubtful; see the notes after them.", "electron_barrier_eV": 0.29, "hole_barrier_eV": 1.07, "hse06_band_gap_eV": 1.36, "interface_energy_J_per_m2": -0.08, "interface_energy_with_no_reservoir_J_per_m2": 0.15, "values_are": "means over the cells", "cells_without_a_result": 0, "barrier_standard_error_eV": 0.07, "barrier_standard_error_is": "from the 0.14 eV by which such a contact's cells usually scatter", "chemical_potentials_against_the_elements_eV": {"In": -0.37, "Al": -0.85, "As": -0.37, "Zr": -0.38, "Pd": -0.75}, "cells": [{"contact_face": "(101)", "contact_strains_percent": [4.4, -0.3], "area_angstrom2": 98.1, "formula": "Al22As49In22Pd21Zr39", "electron_barrier_eV": 0.19, "hole_barrier_eV": 1.17, "interface_energy_J_per_m2": -0.18, "rough_electron_barriers_at_the_semiconductors_upper_and_lower_faces_from_the_field_in_its_middle_eV": [0.26, 0.11], "k_mesh": [4, 4, 1], "largest_force_eV_per_angstrom": 0.077, "relaxation_settled": true, "thickest_mixed_layer_angstrom": 2.9, "contact_atoms": 60, "contact_atoms_over_3.6_angstrom_from_the_semiconductors": 24, "structure_from_the_learned_potential": {"lattice_angstrom": [[8.311, 5.901, 0.0], [-8.311, 5.901, 0.0], [0.034, 1.667, 35.738]], "species": ["Zr", "Zr", "Zr", "Zr", "Zr", "Zr", "Zr", "Zr", "Zr", "Zr", "Pd", "Pd", "Pd", "Pd", "Pd", "Al", "Al", "Zr", "As", "Zr", "Zr", "As", "As", "As", "Zr", "As", "As", "As", "In", "As", "In", "In", "In", "Al", "Al", "Al", "Al", "As", "As", "As", "As", "As", "As", "As", "As", "In", "In", "In", "In", "Al", "As", "Al", "As", "Al", "As", "Al", "As", "As", "As", "As", "As", "In", "In", "In", "In", "Al", "As", "Al", "As", "Al", "As", "Al", "As", "As", "As", "As", "As", "In", "In", "In", "In", "Al", "As", "Al", "As", "Al", "As", "Al", "As", "As", "As", "As", "As", "In", "In", "In", "In", "Al", "Al", "Al", "As", "Al", "As", "As", "As", "Pd", "In", "Zr", "As", "As", "Zr", "In", "Pd", "Zr", "Zr", "Zr", "As", "As", "Pd", "Pd", "Pd", "As", "Pd", "Zr", "Zr", "Zr", "Zr", "Zr", "Zr", "Zr", "Zr", "Zr", "Zr", "Pd", "Pd", "Pd", "Pd", "Pd", "Zr", "Zr", "Zr", "Zr", "Zr", "Zr", "Zr", "Zr", "Zr", "Zr", "Pd", "Pd", "Pd", "Pd", "Pd"], "cartesian_positions_angstrom": [[-0.69, 4.392, -15.244], [1.065, 10.436, -15.173], [-3.956, 4.546, -15.175], [2.683, 4.544, -15.177], [6.003, 4.552, -15.066], [-5.581, 6.978, -14.175], [-2.195, 6.903, -13.951], [0.976, 6.817, -13.948], [-0.64, 1.049, -13.823], [4.284, 6.881, -13.652], [-0.514, 9.217, -13.31], [1.082, 3.252, -13.38], [4.257, 3.475, -13.259], [2.708, 9.41, -13.197], [-2.509, 3.493, -13.137], [-0.628, 4.941, -12.396], [0.924, 10.946, -12.202], [-4.122, 5.422, -11.811], [6.128, 7.388, -11.612], [2.386, 4.881, -11.645], [6.109, 4.758, -11.602], [2.437, 7.513, -11.594], [-6.479, 7.274, -11.631], [-2.996, 7.842, -11.492], [-0.222, 7.434, -11.066], [0.078, 4.84, -9.68], [-0.088, 10.4, -9.585], [4.184, 4.773, -9.418], [-1.998, 3.018, -9.459], [-4.115, 4.62, -9.253], [2.161, 2.863, -9.391], [2.166, 8.901, -9.298], [-2.265, 8.832, -9.055], [-0.048, 11.712, -7.338], [0.063, 5.828, -7.319], [4.19, 5.962, -7.247], [-4.21, 5.891, -7.203], [6.289, 7.292, -7.353], [-6.297, 7.227, -7.3], [2.08, 7.249, -7.274], [-2.073, 7.126, -7.179], [-4.156, 4.554, -5.194], [0.0, 10.455, -5.194], [0.0, 4.554, -5.194], [4.156, 4.554, -5.194], [2.078, 8.852, -5.194], [-2.078, 8.852, -5.194], [-2.078, 2.951, -5.194], [2.078, 2.951, -5.194], [-4.156, 5.901, -3.117], [2.078, 7.249, -3.117], [8.311, 5.901, -3.117], [-2.078, 7.249, -3.117], [0.0, 5.901, -3.117], [6.233, 7.249, -3.117], [4.156, 5.901, -3.117], [-6.233, 7.249, -3.117], [-4.156, 4.554, -1.039], [0.0, 10.455, -1.039], [0.0, 4.554, -1.039], [4.156, 4.554, -1.039], [2.078, 8.852, -1.039], [-2.078, 8.852, -1.039], [-2.078, 2.951, -1.039], [2.078, 2.951, -1.039], [-4.156, 5.901, 1.039], [2.078, 7.249, 1.039], [8.311, 5.901, 1.039], [-2.078, 7.249, 1.039], [0.0, 5.901, 1.039], [6.233, 7.249, 1.039], [4.156, 5.901, 1.039], [-6.233, 7.249, 1.039], [-4.156, 4.554, 3.117], [0.0, 10.455, 3.117], [0.0, 4.554, 3.117], [4.156, 4.554, 3.117], [2.078, 8.852, 3.117], [-2.078, 8.852, 3.117], [-2.078, 2.951, 3.117], [2.078, 2.951, 3.117], [-4.156, 5.901, 5.194], [2.078, 7.249, 5.194], [8.311, 5.901, 5.194], [-2.078, 7.249, 5.194], [0.0, 5.901, 5.194], [6.233, 7.249, 5.194], [4.156, 5.901, 5.194], [-6.233, 7.249, 5.194], [4.11, 4.507, 7.176], [0.054, 10.447, 7.245], [-4.16, 4.544, 7.283], [-0.036, 4.535, 7.28], [-2.062, 8.921, 7.214], [2.027, 2.945, 7.245], [2.103, 8.81, 7.307], [-2.108, 2.85, 7.387], [-4.169, 6.034, 9.248], [-0.003, 6.007, 9.25], [4.085, 5.458, 9.402], [-2.072, 7.358, 9.333], [0.401, 11.26, 9.532], [6.159, 6.917, 9.415], [2.201, 7.27, 9.58], [-6.353, 7.47, 9.572], [1.923, 9.594, 10.878], [-3.668, 9.38, 11.162], [-0.452, 2.092, 11.106], [-3.975, 4.659, 11.262], [-0.34, 4.714, 11.296], [4.36, 7.919, 11.374], [-0.666, 9.433, 11.369], [1.955, 3.426, 11.552], [-6.018, 6.278, 12.057], [-2.189, 6.695, 12.074], [1.691, 6.268, 12.236], [4.295, 5.686, 12.808], [7.905, 6.01, 12.849], [-4.188, 7.855, 13.487], [-2.004, 2.243, 13.467], [-0.29, 7.908, 13.589], [2.63, 8.366, 13.63], [0.996, 2.144, 13.829], [-3.851, 4.449, 14.07], [-2.198, 10.1, 14.097], [-0.535, 4.494, 14.107], [2.702, 4.202, 14.446], [1.05, 10.345, 14.425], [4.371, 6.842, 15.312], [-2.221, 6.815, 15.341], [-5.564, 6.725, 15.527], [1.17, 6.747, 15.498], [-0.654, 0.904, 15.589], [0.915, 3.21, 16.481], [-3.75, 9.076, 16.242], [-2.278, 3.221, 16.191], [-0.654, 9.095, 16.303], [2.909, 9.187, 16.35], [1.083, 11.085, 17.636], [-3.848, 5.186, 17.57], [6.032, 5.199, 17.561], [-0.628, 5.224, 17.507], [2.773, 5.198, 17.575], [1.08, 7.791, 18.47], [4.408, 7.801, 18.468], [-2.237, 7.809, 18.435], [-0.656, 1.887, 18.561], [-5.557, 7.792, 18.418], [1.016, 3.852, 19.611], [4.538, 3.929, 19.736], [-2.4, 3.734, 19.983], [-0.613, 9.848, 19.716], [2.811, 9.697, 19.854]]}, "structure_relaxed_in_r2scan": {"lattice_angstrom": [[8.311, 5.901, 0.0], [-8.311, 5.901, 0.0], [0.01, 1.571, 35.738]], "species": ["Zr", "Zr", "Zr", "Zr", "Zr", "Zr", "Zr", "Zr", "Zr", "Zr", "Pd", "Pd", "Pd", "Pd", "Pd", "Al", "Al", "Zr", "As", "Zr", "Zr", "As", "As", "As", "Zr", "As", "As", "As", "In", "As", "In", "In", "In", "Al", "Al", "Al", "Al", "As", "As", "As", "As", "As", "As", "As", "As", "In", "In", "In", "In", "Al", "As", "Al", "As", "Al", "As", "Al", "As", "As", "As", "As", "As", "In", "In", "In", "In", "Al", "As", "Al", "As", "Al", "As", "Al", "As", "As", "As", "As", "As", "In", "In", "In", "In", "Al", "As", "Al", "As", "Al", "As", "Al", "As", "As", "As", "As", "As", "In", "In", "In", "In", "Al", "Al", "Al", "As", "Al", "As", "As", "As", "Pd", "In", "Zr", "As", "As", "Zr", "In", "Pd", "Zr", "Zr", "Zr", "As", "As", "Pd", "Pd", "Pd", "As", "Pd", "Zr", "Zr", "Zr", "Zr", "Zr", "Zr", "Zr", "Zr", "Zr", "Zr", "Pd", "Pd", "Pd", "Pd", "Pd", "Zr", "Zr", "Zr", "Zr", "Zr", "Zr", "Zr", "Zr", "Zr", "Zr", "Pd", "Pd", "Pd", "Pd", "Pd"], "cartesian_positions_angstrom": [[-0.71, 4.369, -15.279], [1.072, 10.432, -15.139], [-3.941, 4.533, -15.182], [2.687, 4.555, -15.213], [5.975, 4.562, -15.104], [-5.581, 6.944, -14.178], [-2.177, 6.86, -13.965], [0.936, 6.777, -13.966], [-0.624, 1.027, -13.861], [4.291, 6.829, -13.667], [-0.546, 9.241, -13.306], [1.087, 3.292, -13.405], [4.235, 3.571, -13.219], [2.718, 9.518, -13.128], [-2.504, 3.543, -13.089], [-0.614, 4.942, -12.438], [0.911, 10.983, -12.162], [-4.073, 5.422, -11.802], [6.162, 7.394, -11.641], [2.379, 4.915, -11.644], [6.14, 4.752, -11.629], [2.435, 7.54, -11.646], [-6.508, 7.358, -11.675], [-3.007, 7.871, -11.508], [-0.216, 7.393, -11.083], [0.072, 4.85, -9.646], [-0.078, 10.451, -9.564], [4.173, 4.73, -9.405], [-1.959, 3.015, -9.494], [-4.104, 4.583, -9.24], [2.146, 2.848, -9.382], [2.132, 8.913, -9.332], [-2.258, 8.826, -9.073], [-0.056, 11.729, -7.341], [0.059, 5.853, -7.328], [4.181, 5.955, -7.268], [-4.196, 5.889, -7.224], [6.272, 7.298, -7.337], [-6.288, 7.221, -7.281], [2.078, 7.26, -7.274], [-2.07, 7.138, -7.165], [-4.156, 4.554, -5.194], [0.0, 10.455, -5.194], [0.0, 4.554, -5.194], [4.156, 4.554, -5.194], [2.078, 8.852, -5.194], [-2.078, 8.852, -5.194], [-2.078, 2.951, -5.194], [2.078, 2.951, -5.194], [-4.156, 5.901, -3.117], [2.078, 7.249, -3.117], [8.311, 5.901, -3.117], [-2.078, 7.249, -3.117], [0.0, 5.901, -3.117], [6.233, 7.249, -3.117], [4.156, 5.901, -3.117], [-6.233, 7.249, -3.117], [-4.156, 4.554, -1.039], [0.0, 10.455, -1.039], [0.0, 4.554, -1.039], [4.156, 4.554, -1.039], [2.078, 8.852, -1.039], [-2.078, 8.852, -1.039], [-2.078, 2.951, -1.039], [2.078, 2.951, -1.039], [-4.156, 5.901, 1.039], [2.078, 7.249, 1.039], [8.311, 5.901, 1.039], [-2.078, 7.249, 1.039], [0.0, 5.901, 1.039], [6.233, 7.249, 1.039], [4.156, 5.901, 1.039], [-6.233, 7.249, 1.039], [-4.156, 4.554, 3.117], [0.0, 10.455, 3.117], [0.0, 4.554, 3.117], [4.156, 4.554, 3.117], [2.078, 8.852, 3.117], [-2.078, 8.852, 3.117], [-2.078, 2.951, 3.117], [2.078, 2.951, 3.117], [-4.156, 5.901, 5.194], [2.078, 7.249, 5.194], [8.311, 5.901, 5.194], [-2.078, 7.249, 5.194], [0.0, 5.901, 5.194], [6.233, 7.249, 5.194], [4.156, 5.901, 5.194], [-6.233, 7.249, 5.194], [4.13, 4.508, 7.173], [0.053, 10.469, 7.256], [-4.167, 4.555, 7.272], [-0.018, 4.529, 7.248], [-2.047, 8.918, 7.236], [2.049, 2.948, 7.248], [2.096, 8.814, 7.338], [-2.103, 2.88, 7.39], [-4.176, 6.066, 9.233], [0.029, 6.0, 9.221], [4.142, 5.504, 9.394], [-2.04, 7.345, 9.316], [0.371, 11.33, 9.563], [6.172, 6.997, 9.412], [2.243, 7.253, 9.566], [-6.348, 7.513, 9.553], [1.914, 9.614, 10.748], [-3.697, 9.415, 11.211], [-0.407, 2.175, 11.093], [-3.998, 4.702, 11.239], [-0.428, 4.802, 11.276], [4.406, 7.988, 11.486], [-0.642, 9.364, 11.349], [1.911, 3.512, 11.605], [-6.05, 6.272, 12.029], [-2.211, 6.787, 12.136], [1.663, 6.304, 12.203], [4.232, 5.702, 12.871], [7.9, 5.998, 12.8], [-4.245, 7.831, 13.511], [-1.989, 2.172, 13.416], [-0.266, 7.905, 13.606], [2.581, 8.386, 13.636], [0.978, 2.122, 13.829], [-3.846, 4.439, 14.053], [-2.186, 10.124, 14.098], [-0.52, 4.488, 14.067], [2.689, 4.182, 14.453], [1.011, 10.371, 14.436], [4.378, 6.857, 15.384], [-2.225, 6.792, 15.354], [-5.556, 6.704, 15.541], [1.18, 6.749, 15.527], [-0.665, 0.923, 15.622], [0.933, 3.194, 16.463], [-3.756, 9.088, 16.216], [-2.215, 3.337, 16.078], [-0.665, 9.096, 16.33], [2.909, 9.224, 16.277], [1.078, 11.022, 17.639], [-3.838, 5.126, 17.595], [6.011, 5.166, 17.567], [-0.604, 5.176, 17.501], [2.769, 5.156, 17.589], [1.05, 7.754, 18.488], [4.376, 7.784, 18.441], [-2.256, 7.745, 18.416], [-0.64, 1.831, 18.574], [-5.582, 7.71, 18.429], [1.074, 3.832, 19.596], [4.489, 3.783, 19.771], [-2.448, 3.634, 20.008], [-0.651, 9.85, 19.668], [2.777, 9.624, 19.925]]}}, {"contact_face": "(001)", "contact_strains_percent": [2.1, -3.9], "area_angstrom2": 98.1, "formula": "Al24As52In26Pd27Zr53", "electron_barrier_eV": 0.22, "hole_barrier_eV": 1.14, "interface_energy_J_per_m2": -0.13, "rough_electron_barriers_at_the_semiconductors_upper_and_lower_faces_from_the_field_in_its_middle_eV": [0.08, 0.36], "k_mesh": [4, 2, 1], "largest_force_eV_per_angstrom": 0.095, "relaxation_settled": true, "thickest_mixed_layer_angstrom": 2.6, "contact_atoms": 80, "contact_atoms_over_3.6_angstrom_from_the_semiconductors": 45, "structure_from_the_learned_potential": {"lattice_angstrom": [[4.156, 5.901, 0.0], [-12.467, 5.901, 0.0], [0.793, -0.311, 42.333]], "species": ["Pd", "Pd", "Pd", "Pd", "Pd", "Pd", "Pd", "Pd", "Pd", "Zr", "Zr", "Zr", "Zr", "Zr", "Zr", "Zr", "As", "As", "As", "Zr", "As", "As", "In", "In", "Zr", "In", "In", "Zr", "Al", "As", "Al", "As", "Al", "As", "As", "Al", "As", "As", "As", "As", "In", "In", "In", "In", "Al", "Al", "Al", "Al", "As", "As", "As", "As", "As", "As", "As", "As", "In", "In", "In", "In", "Al", "As", "Al", "As", "Al", "As", "Al", "As", "As", "As", "As", "As", "In", "In", "In", "In", "Al", "As", "Al", "As", "Al", "As", "Al", "As", "As", "As", "As", "As", "In", "In", "In", "In", "Al", "As", "Al", "As", "Al", "As", "Al", "As", "As", "As", "As", "As", "In", "In", "In", "In", "Al", "Al", "Al", "As", "As", "As", "Al", "As", "As", "As", "As", "Zr", "Zr", "Zr", "Zr", "Zr", "Zr", "Zr", "Pd", "In", "In", "Pd", "Pd", "Pd", "Pd", "Pd", "Pd", "Pd", "Pd", "Zr", "Zr", "Zr", "Zr", "Zr", "Zr", "Zr", "Zr", "Zr", "Zr", "Zr", "Zr", "Zr", "Zr", "Zr", "Zr", "Zr", "Zr", "Pd", "Pd", "Pd", "Pd", "Pd", "Pd", "Pd", "Pd", "Pd", "Zr", "Zr", "Zr", "Zr", "Zr", "Zr", "Zr", "Zr", "Zr", "Zr", "Zr", "Zr", "Zr", "Zr", "Zr", "Zr", "Zr", "Zr"], "cartesian_positions_angstrom": [[-8.7, 4.437, -17.93], [-8.306, 8.373, -17.716], [-8.264, 11.202, -17.696], [1.24, 5.873, -17.577], [0.483, 3.08, -17.625], [-2.734, 3.749, -17.56], [-5.191, 7.428, -17.56], [-5.688, 4.34, -17.605], [-2.342, 6.59, -17.34], [-7.552, 6.223, -16.272], [-0.16, 7.998, -16.041], [-3.268, 8.894, -15.866], [-9.898, 9.738, -15.779], [-6.361, 10.244, -15.782], [-0.782, 4.624, -15.656], [-0.168, 1.192, -15.567], [-9.942, 7.056, -15.516], [1.452, 6.163, -15.071], [-5.731, 7.674, -15.024], [-4.401, 5.255, -15.181], [-2.181, 6.68, -14.733], [-8.135, 10.636, -13.757], [-2.321, 2.893, -13.731], [-7.974, 4.866, -13.702], [-8.057, 7.939, -13.481], [-5.399, 3.19, -13.262], [0.765, 3.624, -13.223], [-4.183, 7.919, -12.929], [-4.495, 5.442, -11.717], [-10.317, 7.46, -11.646], [-8.23, 11.89, -11.578], [-2.087, 1.349, -11.537], [0.107, 5.671, -11.432], [-2.002, 7.126, -11.486], [-6.325, 7.323, -11.369], [-8.359, 5.872, -11.245], [-4.156, 4.521, -9.426], [-8.304, 10.558, -9.444], [-0.0, 4.524, -9.274], [-8.268, 4.492, -9.255], [-2.074, 2.909, -9.394], [-10.348, 8.883, -9.395], [-2.025, 8.749, -9.366], [-6.276, 8.919, -9.278], [-4.165, 5.875, -7.3], [-8.304, 11.823, -7.284], [0.002, 5.897, -7.238], [-8.312, 5.916, -7.228], [-10.371, 7.27, -7.31], [-2.084, 1.348, -7.285], [-2.088, 7.216, -7.261], [-6.231, 7.243, -7.274], [-8.311, 4.554, -5.194], [-4.156, 4.554, -5.194], [-8.311, 10.455, -5.194], [0.0, 4.554, -5.194], [-6.233, 8.852, -5.194], [-6.233, 2.951, -5.194], [2.078, 2.951, -5.194], [-2.078, 2.951, -5.194], [-8.311, 5.901, -3.117], [-6.233, 7.249, -3.117], [-4.156, 5.901, -3.117], [-2.078, 7.249, -3.117], [4.156, 5.901, -3.117], [-10.389, 7.249, -3.117], [0.0, 5.901, -3.117], [-2.078, 1.348, -3.117], [-8.311, 4.554, -1.039], [-4.156, 4.554, -1.039], [-8.311, 10.455, -1.039], [0.0, 4.554, -1.039], [-6.233, 8.852, -1.039], [-6.233, 2.951, -1.039], [2.078, 2.951, -1.039], [-2.078, 2.951, -1.039], [-8.311, 5.901, 1.039], [-6.233, 7.249, 1.039], [-4.156, 5.901, 1.039], [-2.078, 7.249, 1.039], [4.156, 5.901, 1.039], [-10.389, 7.249, 1.039], [0.0, 5.901, 1.039], [-2.078, 1.348, 1.039], [-8.311, 4.554, 3.117], [-4.156, 4.554, 3.117], [-8.311, 10.455, 3.117], [0.0, 4.554, 3.117], [-6.233, 8.852, 3.117], [-6.233, 2.951, 3.117], [2.078, 2.951, 3.117], [-2.078, 2.951, 3.117], [-8.311, 5.901, 5.194], [-6.233, 7.249, 5.194], [-4.156, 5.901, 5.194], [-2.078, 7.249, 5.194], [4.156, 5.901, 5.194], [-10.389, 7.249, 5.194], [0.0, 5.901, 5.194], [-2.078, 1.348, 5.194], [-8.279, 10.359, 7.138], [-4.206, 4.524, 7.262], [-8.247, 4.541, 7.271], [-0.049, 4.578, 7.34], [-10.444, 8.929, 7.189], [-6.151, 8.842, 7.278], [-2.113, 2.939, 7.294], [-2.054, 8.709, 7.412], [-8.306, 11.912, 8.954], [-8.334, 6.131, 9.148], [-4.23, 5.904, 9.287], [-10.479, 7.468, 9.38], [-2.101, 1.332, 9.402], [-6.246, 7.43, 9.592], [0.084, 5.343, 9.726], [-2.019, 7.007, 9.668], [-8.349, 4.391, 10.89], [-4.565, 3.978, 10.863], [-7.846, 11.071, 11.169], [-0.165, 2.032, 11.377], [0.585, 7.563, 11.686], [-6.235, 5.786, 11.916], [-9.741, 6.45, 11.963], [-2.362, 5.171, 11.918], [-2.581, 8.501, 11.916], [-6.27, 9.013, 11.934], [0.283, 4.657, 12.171], [-9.485, 9.318, 12.234], [2.384, 6.024, 13.41], [-4.527, 3.712, 13.472], [-4.546, 7.317, 13.628], [-1.684, 2.979, 13.597], [-8.437, 4.532, 13.583], [-7.684, 7.437, 13.729], [-7.277, 11.164, 13.855], [1.206, 2.286, 13.865], [-1.247, 6.794, 13.786], [0.671, 7.846, 15.459], [0.145, 4.564, 15.221], [-0.355, 1.21, 15.704], [-2.632, 8.571, 15.348], [-3.085, 5.22, 15.275], [-5.959, 9.089, 15.395], [-6.328, 5.751, 15.38], [-9.144, 9.683, 15.465], [-9.614, 6.422, 15.517], [-4.93, 3.916, 17.47], [-1.265, 6.502, 17.365], [-1.66, 3.333, 17.502], [-8.214, 4.439, 17.555], [-4.488, 7.148, 17.425], [-7.337, 10.996, 17.602], [-7.7, 7.746, 17.53], [1.884, 5.775, 17.583], [1.541, 2.557, 17.54], [-6.382, 5.796, 19.253], [-2.544, 8.4, 19.193], [-3.118, 5.202, 19.219], [-9.583, 6.426, 19.152], [-6.03, 9.201, 19.391], [-0.371, 1.291, 19.152], [-9.14, 9.695, 19.407], [0.6, 7.898, 19.075], [0.264, 4.322, 19.415], [-4.915, 3.833, 20.898], [-1.158, 6.42, 20.782], [-1.741, 3.135, 20.988], [-8.197, 4.533, 21.014], [-4.488, 7.165, 20.798], [-7.258, 11.146, 21.123], [-7.825, 7.718, 21.037], [2.01, 5.834, 21.032], [1.464, 2.41, 21.135], [-6.262, 5.822, 22.902], [-2.517, 8.277, 22.89], [-3.111, 5.214, 22.935], [-9.529, 6.425, 23.561], [-5.813, 9.075, 22.941], [-0.448, 1.257, 23.293], [-9.179, 9.689, 22.998], [0.517, 7.75, 23.051], [0.034, 4.575, 23.072]]}, "structure_relaxed_in_r2scan": {"lattice_angstrom": [[4.156, 5.901, 0.0], [-12.467, 5.901, 0.0], [0.78, -0.297, 42.266]], "species": ["Pd", "Pd", "Pd", "Pd", "Pd", "Pd", "Pd", "Pd", "Pd", "Zr", "Zr", "Zr", "Zr", "Zr", "Zr", "Zr", "As", "As", "As", "Zr", "As", "As", "In", "In", "Zr", "In", "In", "Zr", "Al", "As", "Al", "As", "Al", "As", "As", "Al", "As", "As", "As", "As", "In", "In", "In", "In", "Al", "Al", "Al", "Al", "As", "As", "As", "As", "As", "As", "As", "As", "In", "In", "In", "In", "Al", "As", "Al", "As", "Al", "As", "Al", "As", "As", "As", "As", "As", "In", "In", "In", "In", "Al", "As", "Al", "As", "Al", "As", "Al", "As", "As", "As", "As", "As", "In", "In", "In", "In", "Al", "As", "Al", "As", "Al", "As", "Al", "As", "As", "As", "As", "As", "In", "In", "In", "In", "Al", "Al", "Al", "As", "As", "As", "Al", "As", "As", "As", "As", "Zr", "Zr", "Zr", "Zr", "Zr", "Zr", "Zr", "Pd", "In", "In", "Pd", "Pd", "Pd", "Pd", "Pd", "Pd", "Pd", "Pd", "Zr", "Zr", "Zr", "Zr", "Zr", "Zr", "Zr", "Zr", "Zr", "Zr", "Zr", "Zr", "Zr", "Zr", "Zr", "Zr", "Zr", "Zr", "Pd", "Pd", "Pd", "Pd", "Pd", "Pd", "Pd", "Pd", "Pd", "Zr", "Zr", "Zr", "Zr", "Zr", "Zr", "Zr", "Zr", "Zr", "Zr", "Zr", "Zr", "Zr", "Zr", "Zr", "Zr", "Zr", "Zr"], "cartesian_positions_angstrom": [[-8.709, 4.478, -17.916], [-8.293, 8.351, -17.779], [-8.265, 11.184, -17.689], [1.193, 5.917, -17.74], [0.496, 3.091, -17.586], [-2.639, 3.68, -17.578], [-5.193, 7.44, -17.643], [-5.657, 4.355, -17.603], [-2.207, 6.593, -17.471], [-7.572, 6.262, -16.23], [-0.16, 8.075, -16.001], [-3.25, 8.935, -15.843], [-9.858, 9.673, -15.779], [-6.424, 10.217, -15.79], [-0.788, 4.585, -15.536], [-0.235, 1.182, -15.589], [-10.014, 7.012, -15.554], [1.424, 6.123, -15.261], [-5.692, 7.708, -15.065], [-4.492, 5.228, -14.891], [-2.24, 6.682, -14.866], [-8.194, 10.637, -13.702], [-2.363, 2.902, -13.67], [-7.896, 4.864, -13.661], [-8.024, 7.964, -13.557], [-5.404, 3.101, -13.171], [0.836, 3.534, -13.193], [-4.18, 7.925, -12.942], [-4.514, 5.434, -11.769], [-10.349, 7.451, -11.601], [-8.247, 11.896, -11.544], [-2.095, 1.33, -11.516], [0.097, 5.677, -11.444], [-2.022, 7.1, -11.445], [-6.319, 7.344, -11.378], [-8.336, 5.911, -11.255], [-4.173, 4.544, -9.443], [-8.31, 10.544, -9.416], [-0.017, 4.515, -9.274], [-8.269, 4.526, -9.245], [-2.102, 2.913, -9.409], [-10.364, 8.877, -9.377], [-2.034, 8.762, -9.37], [-6.254, 8.936, -9.292], [-4.169, 5.877, -7.316], [-8.316, 11.826, -7.287], [-0.004, 5.9, -7.253], [-8.302, 5.928, -7.231], [-10.376, 7.267, -7.291], [-2.093, 1.359, -7.282], [-2.094, 7.226, -7.256], [-6.225, 7.262, -7.273], [-8.311, 4.554, -5.194], [-4.156, 4.554, -5.194], [-8.311, 10.455, -5.194], [0.0, 4.554, -5.194], [-6.233, 8.852, -5.194], [-6.233, 2.951, -5.194], [2.078, 2.951, -5.194], [-2.078, 2.951, -5.194], [-8.311, 5.901, -3.117], [-6.233, 7.249, -3.117], [-4.156, 5.901, -3.117], [-2.078, 7.249, -3.117], [4.156, 5.901, -3.117], [-10.389, 7.249, -3.117], [0.0, 5.901, -3.117], [-2.078, 1.348, -3.117], [-8.311, 4.554, -1.039], [-4.156, 4.554, -1.039], [-8.311, 10.455, -1.039], [0.0, 4.554, -1.039], [-6.233, 8.852, -1.039], [-6.233, 2.951, -1.039], [2.078, 2.951, -1.039], [-2.078, 2.951, -1.039], [-8.311, 5.901, 1.039], [-6.233, 7.249, 1.039], [-4.156, 5.901, 1.039], [-2.078, 7.249, 1.039], [4.156, 5.901, 1.039], [-10.389, 7.249, 1.039], [0.0, 5.901, 1.039], [-2.078, 1.348, 1.039], [-8.311, 4.554, 3.117], [-4.156, 4.554, 3.117], [-8.311, 10.455, 3.117], [0.0, 4.554, 3.117], [-6.233, 8.852, 3.117], [-6.233, 2.951, 3.117], [2.078, 2.951, 3.117], [-2.078, 2.951, 3.117], [-8.311, 5.901, 5.194], [-6.233, 7.249, 5.194], [-4.156, 5.901, 5.194], [-2.078, 7.249, 5.194], [4.156, 5.901, 5.194], [-10.389, 7.249, 5.194], [0.0, 5.901, 5.194], [-2.078, 1.348, 5.194], [-8.276, 10.367, 7.137], [-4.203, 4.543, 7.259], [-8.232, 4.531, 7.241], [-0.052, 4.558, 7.311], [-10.432, 8.921, 7.209], [-6.152, 8.851, 7.282], [-2.123, 2.934, 7.312], [-2.036, 8.702, 7.439], [-8.294, 11.913, 8.971], [-8.335, 6.104, 9.126], [-4.233, 5.931, 9.307], [-10.462, 7.45, 9.37], [-2.117, 1.282, 9.36], [-6.265, 7.418, 9.54], [0.072, 5.386, 9.668], [-2.003, 7.036, 9.669], [-8.36, 4.383, 10.887], [-4.558, 3.99, 10.799], [-7.832, 11.076, 11.204], [-0.184, 1.965, 11.415], [0.54, 7.578, 11.617], [-6.205, 5.79, 11.945], [-9.706, 6.457, 11.94], [-2.417, 5.234, 11.982], [-2.556, 8.566, 11.964], [-6.316, 8.971, 11.935], [0.22, 4.658, 12.09], [-9.596, 9.345, 12.089], [2.286, 6.021, 13.392], [-4.496, 3.767, 13.452], [-4.457, 7.238, 13.584], [-1.71, 2.995, 13.598], [-8.444, 4.528, 13.586], [-7.747, 7.495, 13.718], [-7.309, 11.197, 13.857], [1.233, 2.336, 13.874], [-1.167, 6.766, 13.8], [0.654, 7.865, 15.482], [0.1, 4.547, 15.211], [-0.371, 1.235, 15.664], [-2.624, 8.535, 15.36], [-3.116, 5.222, 15.307], [-5.92, 9.083, 15.362], [-6.336, 5.786, 15.378], [-9.138, 9.695, 15.41], [-9.608, 6.431, 15.519], [-4.953, 3.903, 17.514], [-1.268, 6.501, 17.362], [-1.667, 3.33, 17.512], [-8.211, 4.47, 17.544], [-4.492, 7.166, 17.409], [-7.33, 10.988, 17.549], [-7.7, 7.774, 17.492], [1.881, 5.747, 17.535], [1.537, 2.574, 17.528], [-6.34, 5.828, 19.219], [-2.618, 8.451, 19.192], [-3.123, 5.218, 19.173], [-9.604, 6.463, 19.068], [-5.988, 9.157, 19.348], [-0.379, 1.223, 19.083], [-9.119, 9.774, 19.397], [0.638, 7.811, 19.068], [0.237, 4.368, 19.416], [-4.902, 3.826, 20.856], [-1.183, 6.44, 20.77], [-1.734, 3.114, 20.961], [-8.194, 4.575, 20.96], [-4.492, 7.172, 20.784], [-7.231, 11.174, 21.076], [-7.835, 7.739, 20.985], [2.01, 5.842, 21.03], [1.466, 2.427, 21.073], [-6.263, 5.825, 22.865], [-2.536, 8.359, 22.86], [-3.093, 5.189, 22.907], [-9.554, 6.468, 23.52], [-5.823, 9.115, 22.891], [-0.413, 1.272, 23.229], [-9.16, 9.707, 22.928], [0.523, 7.771, 23.044], [0.035, 4.533, 22.978]]}}, {"contact_face": "(110)", "contact_strains_percent": [0.3, -4.0], "area_angstrom2": 73.6, "formula": "Al15As37In15Pd17Zr35", "electron_barrier_eV": 0.36, "hole_barrier_eV": 1.0, "interface_energy_J_per_m2": -0.05, "rough_electron_barriers_at_the_semiconductors_upper_and_lower_faces_from_the_field_in_its_middle_eV": [0.53, 0.19], "k_mesh": [4, 2, 1], "largest_force_eV_per_angstrom": 0.064, "relaxation_settled": true, "thickest_mixed_layer_angstrom": 2.5, "contact_atoms": 52, "contact_atoms_over_3.6_angstrom_from_the_semiconductors": 25, "structure_from_the_learned_potential": {"lattice_angstrom": [[0.0, 5.901, 0.0], [-12.467, 0.0, 0.0], [-3.561, 2.342, 36.372]], "species": ["Pd", "Pd", "Pd", "Zr", "Zr", "Zr", "Zr", "Zr", "Zr", "As", "Pd", "Pd", "Zr", "Zr", "As", "As", "Zr", "Zr", "As", "Zr", "As", "In", "In", "As", "In", "Al", "As", "Al", "Al", "As", "As", "As", "As", "As", "In", "In", "In", "Al", "As", "Al", "As", "Al", "As", "As", "As", "As", "In", "In", "In", "Al", "As", "Al", "As", "Al", "As", "As", "As", "As", "In", "In", "In", "Al", "As", "Al", "As", "Al", "As", "As", "As", "As", "In", "In", "In", "Al", "Al", "As", "Al", "As", "As", "As", "Zr", "As", "As", "Zr", "Zr", "Zr", "Zr", "Zr", "Pd", "Pd", "Pd", "As", "Pd", "Pd", "Pd", "Zr", "Zr", "Zr", "Zr", "Zr", "Zr", "Zr", "Zr", "Zr", "Pd", "Pd", "Pd", "Zr", "Zr", "Zr", "Zr", "Zr", "Zr", "Pd", "Pd", "Pd", "Zr", "Zr", "Zr"], "cartesian_positions_angstrom": [[-0.174, 2.812, -14.476], [-4.383, 4.779, -14.375], [-8.403, 0.832, -14.452], [-7.121, 4.185, -14.278], [-5.753, 1.377, -14.176], [-1.488, 5.478, -14.296], [-9.948, 3.369, -14.178], [-2.852, 2.265, -13.887], [-11.06, 6.22, -13.936], [-2.948, 4.376, -12.33], [-8.815, 4.768, -12.068], [-0.628, 1.233, -12.071], [-7.852, 1.837, -11.865], [-0.119, 4.056, -11.874], [-4.759, 1.518, -11.682], [-10.633, 2.198, -11.793], [-5.642, 4.584, -11.57], [-2.632, 6.068, -10.456], [-7.612, 5.821, -10.023], [-10.332, 6.267, -9.92], [-0.193, 4.957, -9.379], [-1.978, 2.902, -9.662], [-6.349, 2.621, -9.388], [-4.222, 4.39, -9.117], [-9.333, 3.45, -9.466], [-8.347, 5.826, -7.363], [-10.389, 1.403, -7.41], [-0.036, 5.979, -7.176], [-4.16, 5.905, -7.205], [-2.098, 1.402, -7.358], [-6.258, 1.278, -7.182], [-8.311, 4.554, -5.194], [-4.156, 4.554, -5.194], [0.0, 4.554, -5.194], [-10.389, 2.951, -5.194], [-6.233, 2.951, -5.194], [-2.078, 2.951, -5.194], [-8.311, 0.0, -3.117], [-10.389, 1.348, -3.117], [-4.156, 0.0, -3.117], [-6.233, 1.348, -3.117], [0.0, 0.0, -3.117], [-2.078, 1.348, -3.117], [-8.311, 4.554, -1.039], [-4.156, 4.554, -1.039], [0.0, 4.554, -1.039], [-10.389, 2.951, -1.039], [-6.233, 2.951, -1.039], [-2.078, 2.951, -1.039], [-8.311, 0.0, 1.039], [-10.389, 1.348, 1.039], [-4.156, 0.0, 1.039], [-6.233, 1.348, 1.039], [0.0, 0.0, 1.039], [-2.078, 1.348, 1.039], [-8.311, 4.554, 3.117], [-4.156, 4.554, 3.117], [0.0, 4.554, 3.117], [-10.389, 2.951, 3.117], [-6.233, 2.951, 3.117], [-2.078, 2.951, 3.117], [-8.311, 0.0, 5.194], [-10.389, 1.348, 5.194], [-4.156, 0.0, 5.194], [-6.233, 1.348, 5.194], [0.0, 0.0, 5.194], [-2.078, 1.348, 5.194], [-12.469, 4.419, 7.123], [-4.079, 4.448, 7.165], [-8.316, 4.63, 7.29], [-10.321, 2.939, 7.269], [-6.269, 3.028, 7.318], [-2.047, 2.809, 7.352], [0.004, 5.836, 9.068], [-3.841, 5.588, 9.276], [-10.362, 1.124, 9.32], [-8.374, 5.561, 9.642], [-1.964, 1.245, 9.572], [-6.891, 2.93, 10.032], [-6.017, 0.535, 10.132], [-9.472, 3.079, 10.83], [-11.998, 4.103, 10.705], [-3.503, 3.859, 10.982], [-10.542, 6.095, 12.176], [-6.885, 4.794, 12.196], [-1.345, 5.269, 12.372], [-5.2, 2.124, 12.247], [-1.727, 2.308, 12.162], [-7.987, 1.474, 12.733], [-11.656, 3.004, 12.852], [-4.15, 5.563, 12.596], [-9.202, 3.986, 13.345], [-5.827, 0.478, 14.617], [-10.034, 1.994, 14.857], [-1.488, 3.963, 14.842], [-0.207, 1.38, 14.818], [-3.106, 0.932, 14.8], [-4.31, 3.814, 14.786], [-7.192, 2.918, 14.962], [-11.3, 4.664, 15.03], [-8.394, 5.79, 15.139], [-2.268, 2.609, 17.279], [-6.363, 4.678, 17.366], [-10.581, 0.659, 17.348], [-3.706, 5.221, 17.186], [-7.836, 1.26, 17.624], [-12.027, 3.096, 17.169], [-1.03, 5.636, 17.306], [-5.151, 1.852, 17.246], [-9.248, 3.735, 17.371], [-4.294, 3.678, 19.663], [-8.516, 5.539, 19.822], [-0.206, 1.602, 19.679], [-5.836, 6.136, 19.92], [-9.86, 2.196, 19.795], [-1.641, 4.123, 19.927], [-3.066, 0.862, 19.72], [-7.138, 2.86, 19.846], [-11.409, 4.675, 19.664]]}, "structure_relaxed_in_r2scan": {"lattice_angstrom": [[0.0, 5.901, 0.0], [-12.467, 0.0, 0.0], [-3.543, 2.259, 36.42]], "species": ["Pd", "Pd", "Pd", "Zr", "Zr", "Zr", "Zr", "Zr", "Zr", "As", "Pd", "Pd", "Zr", "Zr", "As", "As", "Zr", "Zr", "As", "Zr", "As", "In", "In", "As", "In", "Al", "As", "Al", "Al", "As", "As", "As", "As", "As", "In", "In", "In", "Al", "As", "Al", "As", "Al", "As", "As", "As", "As", "In", "In", "In", "Al", "As", "Al", "As", "Al", "As", "As", "As", "As", "In", "In", "In", "Al", "As", "Al", "As", "Al", "As", "As", "As", "As", "In", "In", "In", "Al", "Al", "As", "Al", "As", "As", "As", "Zr", "As", "As", "Zr", "Zr", "Zr", "Zr", "Zr", "Pd", "Pd", "Pd", "As", "Pd", "Pd", "Pd", "Zr", "Zr", "Zr", "Zr", "Zr", "Zr", "Zr", "Zr", "Zr", "Pd", "Pd", "Pd", "Zr", "Zr", "Zr", "Zr", "Zr", "Zr", "Pd", "Pd", "Pd", "Zr", "Zr", "Zr"], "cartesian_positions_angstrom": [[-0.162, 2.848, -14.472], [-4.392, 4.822, -14.372], [-8.416, 0.883, -14.458], [-7.109, 4.29, -14.272], [-5.781, 1.472, -14.187], [-1.555, 5.533, -14.273], [-9.952, 3.43, -14.173], [-2.886, 2.348, -13.959], [-11.07, 6.27, -13.934], [-2.892, 4.318, -12.261], [-8.801, 4.838, -12.081], [-0.667, 1.239, -12.133], [-7.832, 1.929, -11.843], [-0.133, 4.052, -11.86], [-4.752, 1.503, -11.697], [-10.642, 2.197, -11.771], [-5.569, 4.571, -11.557], [-2.549, 6.068, -10.444], [-7.586, 5.826, -10.055], [-10.322, 6.212, -9.964], [-0.158, 4.891, -9.33], [-1.967, 2.901, -9.615], [-6.355, 2.629, -9.367], [-4.209, 4.398, -9.098], [-9.355, 3.413, -9.409], [-8.367, 5.814, -7.4], [-10.396, 1.415, -7.418], [-0.02, 5.989, -7.176], [-4.166, 5.911, -7.204], [-2.098, 1.377, -7.315], [-6.268, 1.266, -7.17], [-8.311, 4.554, -5.194], [-4.156, 4.554, -5.194], [0.0, 4.554, -5.194], [-10.389, 2.951, -5.194], [-6.233, 2.951, -5.194], [-2.078, 2.951, -5.194], [-8.311, 0.0, -3.117], [-10.389, 1.348, -3.117], [-4.156, 0.0, -3.117], [-6.233, 1.348, -3.117], [0.0, 0.0, -3.117], [-2.078, 1.348, -3.117], [-8.311, 4.554, -1.039], [-4.156, 4.554, -1.039], [0.0, 4.554, -1.039], [-10.389, 2.951, -1.039], [-6.233, 2.951, -1.039], [-2.078, 2.951, -1.039], [-8.311, 0.0, 1.039], [-10.389, 1.348, 1.039], [-4.156, 0.0, 1.039], [-6.233, 1.348, 1.039], [0.0, 0.0, 1.039], [-2.078, 1.348, 1.039], [-8.311, 4.554, 3.117], [-4.156, 4.554, 3.117], [0.0, 4.554, 3.117], [-10.389, 2.951, 3.117], [-6.233, 2.951, 3.117], [-2.078, 2.951, 3.117], [-8.311, 0.0, 5.194], [-10.389, 1.348, 5.194], [-4.156, 0.0, 5.194], [-6.233, 1.348, 5.194], [0.0, 0.0, 5.194], [-2.078, 1.348, 5.194], [-12.474, 4.385, 7.065], [-4.087, 4.471, 7.164], [-8.314, 4.649, 7.294], [-10.303, 2.95, 7.271], [-6.269, 3.032, 7.334], [-2.074, 2.811, 7.357], [-0.002, 5.795, 8.998], [-3.792, 5.604, 9.296], [-10.396, 1.156, 9.269], [-8.416, 5.616, 9.656], [-1.923, 1.26, 9.508], [-6.816, 2.865, 10.04], [-5.999, 0.486, 10.17], [-9.455, 3.02, 10.863], [-11.902, 4.308, 10.804], [-3.402, 3.876, 10.994], [-10.562, 6.164, 12.347], [-6.939, 4.792, 12.255], [-1.341, 5.169, 12.576], [-5.166, 2.159, 12.307], [-1.809, 2.17, 12.189], [-7.96, 1.509, 12.756], [-11.713, 2.927, 12.839], [-4.184, 5.545, 12.587], [-9.22, 3.961, 13.38], [-5.845, 0.427, 14.637], [-10.092, 1.972, 14.848], [-1.498, 3.932, 14.96], [-0.234, 1.345, 14.871], [-3.186, 0.941, 14.837], [-4.312, 3.828, 14.833], [-7.186, 2.897, 15.028], [-11.303, 4.62, 15.084], [-8.415, 5.799, 15.17], [-2.271, 2.587, 17.333], [-6.358, 4.705, 17.397], [-10.574, 0.677, 17.405], [-3.726, 5.24, 17.286], [-7.841, 1.25, 17.676], [-12.045, 3.075, 17.231], [-1.055, 5.611, 17.375], [-5.175, 1.85, 17.3], [-9.259, 3.733, 17.404], [-4.285, 3.672, 19.714], [-8.519, 5.552, 19.847], [-0.205, 1.58, 19.736], [-5.818, 6.15, 19.932], [-9.85, 2.196, 19.852], [-1.636, 4.116, 19.944], [-3.073, 0.862, 19.807], [-7.146, 2.851, 19.841], [-11.409, 4.664, 19.724]]}}, {"contact_face": "(103)", "contact_strains_percent": [4.9, -4.7], "area_angstrom2": 98.1, "formula": "Al22As49In20Pd24Zr50", "electron_barrier_eV": 0.38, "hole_barrier_eV": 0.98, "interface_energy_J_per_m2": 0.04, "k_mesh": [4, 2, 1], "largest_force_eV_per_angstrom": 0.076, "relaxation_settled": true, "thickest_mixed_layer_angstrom": 3.1, "contact_atoms": 74, "contact_atoms_over_3.6_angstrom_from_the_semiconductors": 43, "structure_from_the_learned_potential": {"lattice_angstrom": [[4.156, 5.901, 0.0], [-12.467, 5.901, 0.0], [-4.075, -0.036, 38.309]], "species": ["Pd", "Pd", "Zr", "Zr", "Pd", "Zr", "Zr", "Zr", "Zr", "Zr", "Pd", "Zr", "Pd", "As", "Zr", "Zr", "Pd", "Pd", "Zr", "Zr", "Zr", "Zr", "Zr", "Pd", "Zr", "Al", "Al", "As", "As", "Zr", "As", "As", "As", "As", "In", "As", "In", "As", "In", "In", "Al", "Al", "Al", "As", "Al", "As", "As", "As", "As", "As", "As", "As", "In", "In", "In", "In", "Al", "As", "Al", "As", "Al", "As", "Al", "As", "As", "As", "As", "As", "In", "In", "In", "In", "Al", "As", "Al", "As", "Al", "As", "Al", "As", "As", "As", "As", "As", "In", "In", "In", "In", "Al", "As", "Al", "As", "Al", "As", "Al", "As", "As", "As", "As", "As", "In", "In", "In", "In", "Al", "Al", "Al", "As", "Zr", "As", "As", "Al", "As", "As", "As", "As", "Zr", "Zr", "Zr", "Zr", "Zr", "Zr", "Pd", "Pd", "Zr", "Zr", "Pd", "Pd", "As", "Pd", "Pd", "Pd", "Zr", "Zr", "Zr", "Zr", "Zr", "Pd", "Zr", "Zr", "Zr", "Zr", "Zr", "Zr", "Zr", "Pd", "Pd", "Pd", "Pd", "Zr", "Zr", "Zr", "Zr", "Zr", "Zr", "Zr", "Zr", "Pd", "Pd", "Pd", "Pd", "Zr", "Zr", "Zr", "Zr"], "cartesian_positions_angstrom": [[-6.042, 4.071, -16.46], [-2.693, 2.352, -16.318], [-3.521, 5.282, -16.202], [-6.575, 6.865, -16.108], [-8.878, 5.335, -16.229], [-9.71, 8.169, -16.059], [2.14, 5.273, -16.154], [-0.446, 3.813, -15.992], [-4.072, 8.42, -16.183], [-7.231, 9.858, -16.216], [0.267, 0.982, -16.028], [-0.996, 7.111, -15.72], [-4.389, 3.654, -14.177], [0.427, 5.574, -13.964], [-7.146, 4.784, -13.903], [-1.564, 1.362, -13.889], [-5.548, 9.363, -14.008], [-8.669, 10.576, -13.896], [-10.445, 6.056, -13.857], [-4.686, 6.768, -13.565], [-7.955, 7.894, -13.367], [1.295, 3.115, -13.408], [-1.994, 4.487, -13.355], [-2.296, 8.015, -13.292], [-0.272, 6.842, -11.726], [4.161, 5.995, -11.616], [-8.735, 5.265, -11.525], [-6.48, 6.479, -11.532], [-2.858, 6.21, -11.51], [-4.893, 4.327, -11.54], [-1.864, 2.101, -11.439], [-10.195, 7.345, -11.428], [0.082, 4.954, -9.512], [-8.246, 10.535, -9.474], [-6.359, 8.612, -9.51], [-8.323, 4.178, -9.356], [-1.989, 8.405, -9.52], [-4.201, 4.542, -9.053], [2.034, 3.176, -9.318], [-1.914, 3.284, -9.076], [-8.365, 5.766, -7.35], [-8.249, 11.798, -7.293], [0.055, 5.946, -7.25], [-10.362, 7.284, -7.354], [-4.214, 5.971, -7.151], [-6.35, 7.198, -7.304], [-1.991, 1.37, -7.276], [-2.084, 7.202, -7.228], [-8.311, 4.554, -5.194], [-4.156, 4.554, -5.194], [-8.311, 10.455, -5.194], [0.0, 4.554, -5.194], [-6.233, 8.852, -5.194], [-6.233, 2.951, -5.194], [2.078, 2.951, -5.194], [-2.078, 2.951, -5.194], [-8.311, 5.901, -3.117], [-6.233, 7.249, -3.117], [-4.156, 5.901, -3.117], [-2.078, 7.249, -3.117], [4.156, 5.901, -3.117], [-10.389, 7.249, -3.117], [0.0, 5.901, -3.117], [-2.078, 1.348, -3.117], [-8.311, 4.554, -1.039], [-4.156, 4.554, -1.039], [-8.311, 10.455, -1.039], [0.0, 4.554, -1.039], [-6.233, 8.852, -1.039], [-6.233, 2.951, -1.039], [2.078, 2.951, -1.039], [-2.078, 2.951, -1.039], [-8.311, 5.901, 1.039], [-6.233, 7.249, 1.039], [-4.156, 5.901, 1.039], [-2.078, 7.249, 1.039], [4.156, 5.901, 1.039], [-10.389, 7.249, 1.039], [0.0, 5.901, 1.039], [-2.078, 1.348, 1.039], [-8.311, 4.554, 3.117], [-4.156, 4.554, 3.117], [-8.311, 10.455, 3.117], [0.0, 4.554, 3.117], [-6.233, 8.852, 3.117], [-6.233, 2.951, 3.117], [2.078, 2.951, 3.117], [-2.078, 2.951, 3.117], [-8.311, 5.901, 5.194], [-6.233, 7.249, 5.194], [-4.156, 5.901, 5.194], [-2.078, 7.249, 5.194], [4.156, 5.901, 5.194], [-10.389, 7.249, 5.194], [0.0, 5.901, 5.194], [-2.078, 1.348, 5.194], [0.09, 4.5, 7.225], [-8.297, 10.503, 7.19], [-8.379, 4.43, 7.224], [-4.207, 4.566, 7.306], [-2.097, 2.961, 7.318], [-10.283, 8.793, 7.319], [-2.095, 8.752, 7.372], [-6.355, 8.68, 7.363], [0.46, 6.015, 9.097], [-8.127, 11.895, 9.182], [-3.987, 5.703, 9.52], [-1.648, 7.116, 9.607], [-9.188, 4.727, 9.756], [-10.154, 7.3, 9.528], [-1.774, 1.607, 9.782], [-6.974, 7.578, 9.768], [-4.553, 8.005, 10.357], [-6.732, 5.08, 10.429], [0.759, 4.513, 11.093], [-7.694, 10.059, 10.765], [-1.87, 4.223, 10.754], [0.029, 6.923, 11.928], [-2.519, 8.589, 11.984], [0.761, 2.036, 11.733], [-8.585, 7.517, 12.088], [-5.178, 6.084, 12.297], [-3.944, 3.676, 12.606], [-10.79, 5.719, 12.763], [2.921, 4.793, 12.594], [-5.927, 9.034, 12.51], [-1.727, 1.899, 12.669], [-7.936, 4.943, 12.769], [-2.372, 5.893, 12.834], [1.584, 5.878, 14.815], [-7.618, 9.861, 14.803], [-1.201, 7.109, 14.805], [-3.074, 2.722, 14.918], [-6.112, 4.097, 14.898], [-0.032, 1.005, 14.754], [-0.419, 4.222, 14.109], [-9.321, 5.47, 14.98], [-4.295, 8.591, 14.695], [-10.033, 8.478, 14.655], [-6.823, 7.119, 14.853], [-3.768, 5.874, 15.137], [0.243, 6.456, 17.184], [-2.792, 7.906, 17.293], [-5.957, 9.319, 17.19], [-9.215, 10.766, 17.072], [0.791, 3.656, 16.724], [-1.894, 4.873, 16.86], [-5.254, 6.52, 17.44], [-8.35, 7.947, 17.209], [-1.322, 2.084, 17.38], [-4.362, 3.668, 17.517], [-7.588, 5.097, 17.474], [-10.8, 6.596, 17.341], [-0.63, 4.273, 19.506], [-3.712, 5.862, 19.785], [-6.782, 7.294, 19.724], [-9.982, 8.784, 19.526], [0.189, 1.417, 19.886], [-3.002, 2.945, 20.014], [-5.993, 4.294, 19.819], [-9.25, 5.975, 19.767], [1.922, 5.978, 19.773], [-1.126, 7.383, 19.816], [-4.301, 8.934, 19.801], [-7.474, 10.404, 19.628]]}, "structure_relaxed_in_r2scan": {"lattice_angstrom": [[4.156, 5.901, 0.0], [-12.467, 5.901, 0.0], [-4.064, -0.093, 38.345]], "species": ["Pd", "Pd", "Zr", "Zr", "Pd", "Zr", "Zr", "Zr", "Zr", "Zr", "Pd", "Zr", "Pd", "As", "Zr", "Zr", "Pd", "Pd", "Zr", "Zr", "Zr", "Zr", "Zr", "Pd", "Zr", "Al", "Al", "As", "As", "Zr", "As", "As", "As", "As", "In", "As", "In", "As", "In", "In", "Al", "Al", "Al", "As", "Al", "As", "As", "As", "As", "As", "As", "As", "In", "In", "In", "In", "Al", "As", "Al", "As", "Al", "As", "Al", "As", "As", "As", "As", "As", "In", "In", "In", "In", "Al", "As", "Al", "As", "Al", "As", "Al", "As", "As", "As", "As", "As", "In", "In", "In", "In", "Al", "As", "Al", "As", "Al", "As", "Al", "As", "As", "As", "As", "As", "In", "In", "In", "In", "Al", "Al", "Al", "As", "Zr", "As", "As", "Al", "As", "As", "As", "As", "Zr", "Zr", "Zr", "Zr", "Zr", "Zr", "Pd", "Pd", "Zr", "Zr", "Pd", "Pd", "As", "Pd", "Pd", "Pd", "Zr", "Zr", "Zr", "Zr", "Zr", "Pd", "Zr", "Zr", "Zr", "Zr", "Zr", "Zr", "Zr", "Pd", "Pd", "Pd", "Pd", "Zr", "Zr", "Zr", "Zr", "Zr", "Zr", "Zr", "Zr", "Pd", "Pd", "Pd", "Pd", "Zr", "Zr", "Zr", "Zr"], "cartesian_positions_angstrom": [[-6.116, 4.127, -16.561], [-2.682, 2.479, -16.268], [-3.542, 5.403, -16.253], [-6.598, 6.896, -16.076], [-8.908, 5.367, -16.321], [-9.665, 8.236, -16.102], [2.174, 5.363, -16.172], [-0.419, 3.91, -16.019], [-4.124, 8.51, -16.177], [-7.238, 9.912, -16.244], [0.312, 1.106, -15.943], [-1.014, 7.256, -15.789], [-4.488, 3.875, -14.28], [0.438, 5.682, -13.953], [-7.129, 4.772, -13.851], [-1.532, 1.391, -13.865], [-5.605, 9.398, -13.958], [-8.628, 10.579, -13.929], [-10.341, 6.12, -13.923], [-4.682, 6.895, -13.516], [-7.936, 7.924, -13.342], [1.361, 3.224, -13.48], [-2.022, 4.634, -13.499], [-2.16, 8.005, -13.33], [-0.239, 6.759, -11.607], [4.477, 5.5, -11.694], [-8.788, 5.322, -11.546], [-6.433, 6.391, -11.501], [-2.839, 6.282, -11.54], [-4.572, 4.169, -11.555], [-2.261, 2.529, -11.636], [-10.248, 7.406, -11.478], [0.031, 4.864, -9.467], [-8.228, 10.405, -9.431], [-6.31, 8.489, -9.479], [-8.373, 4.179, -9.39], [-2.016, 8.441, -9.599], [-4.289, 4.553, -8.984], [2.005, 3.119, -9.321], [-2.027, 3.264, -9.111], [-8.38, 5.728, -7.366], [-8.259, 11.783, -7.307], [0.027, 5.95, -7.255], [-10.37, 7.261, -7.338], [-4.183, 6.001, -7.138], [-6.357, 7.156, -7.241], [-2.009, 1.358, -7.293], [-2.079, 7.262, -7.252], [-8.311, 4.554, -5.194], [-4.156, 4.554, -5.194], [-8.311, 10.455, -5.194], [0.0, 4.554, -5.194], [-6.233, 8.852, -5.194], [-6.233, 2.951, -5.194], [2.078, 2.951, -5.194], [-2.078, 2.951, -5.194], [-8.311, 5.901, -3.117], [-6.233, 7.249, -3.117], [-4.156, 5.901, -3.117], [-2.078, 7.249, -3.117], [4.156, 5.901, -3.117], [-10.389, 7.249, -3.117], [0.0, 5.901, -3.117], [-2.078, 1.348, -3.117], [-8.311, 4.554, -1.039], [-4.156, 4.554, -1.039], [-8.311, 10.455, -1.039], [0.0, 4.554, -1.039], [-6.233, 8.852, -1.039], [-6.233, 2.951, -1.039], [2.078, 2.951, -1.039], [-2.078, 2.951, -1.039], [-8.311, 5.901, 1.039], [-6.233, 7.249, 1.039], [-4.156, 5.901, 1.039], [-2.078, 7.249, 1.039], [4.156, 5.901, 1.039], [-10.389, 7.249, 1.039], [0.0, 5.901, 1.039], [-2.078, 1.348, 1.039], [-8.311, 4.554, 3.117], [-4.156, 4.554, 3.117], [-8.311, 10.455, 3.117], [0.0, 4.554, 3.117], [-6.233, 8.852, 3.117], [-6.233, 2.951, 3.117], [2.078, 2.951, 3.117], [-2.078, 2.951, 3.117], [-8.311, 5.901, 5.194], [-6.233, 7.249, 5.194], [-4.156, 5.901, 5.194], [-2.078, 7.249, 5.194], [4.156, 5.901, 5.194], [-10.389, 7.249, 5.194], [0.0, 5.901, 5.194], [-2.078, 1.348, 5.194], [0.091, 4.49, 7.194], [-8.302, 10.515, 7.204], [-8.398, 4.418, 7.23], [-4.211, 4.601, 7.293], [-2.113, 2.979, 7.319], [-10.286, 8.795, 7.322], [-2.091, 8.78, 7.364], [-6.371, 8.656, 7.396], [0.464, 5.996, 9.059], [-8.131, 11.907, 9.204], [-3.931, 5.697, 9.513], [-1.615, 7.153, 9.55], [-9.162, 4.748, 9.812], [-10.147, 7.304, 9.514], [-1.808, 1.662, 9.714], [-6.933, 7.555, 9.8], [-4.5, 8.008, 10.317], [-6.63, 5.067, 10.32], [0.742, 4.507, 11.071], [-7.67, 10.092, 10.795], [-1.954, 4.198, 10.945], [0.123, 6.957, 11.865], [-2.401, 8.652, 11.881], [0.717, 1.998, 11.727], [-8.594, 7.6, 12.112], [-5.131, 6.069, 12.295], [-3.967, 3.661, 12.731], [-10.771, 5.741, 12.715], [2.909, 4.771, 12.617], [-5.842, 8.994, 12.46], [-1.715, 1.956, 12.819], [-7.916, 4.983, 12.676], [-2.256, 6.053, 12.941], [1.574, 5.866, 14.862], [-7.603, 9.852, 14.732], [-1.236, 7.274, 14.964], [-3.079, 2.7, 14.998], [-6.152, 4.097, 14.879], [-0.016, 0.956, 14.781], [-0.433, 4.216, 14.134], [-9.293, 5.44, 14.928], [-4.314, 8.559, 14.694], [-10.043, 8.452, 14.634], [-6.84, 7.109, 14.838], [-3.804, 5.858, 15.165], [0.222, 6.404, 17.228], [-2.836, 7.871, 17.327], [-5.98, 9.335, 17.179], [-9.216, 10.717, 17.059], [0.79, 3.633, 16.705], [-1.91, 4.843, 16.838], [-5.345, 6.57, 17.444], [-8.327, 7.905, 17.209], [-1.316, 2.046, 17.411], [-4.427, 3.63, 17.529], [-7.594, 5.085, 17.469], [-10.767, 6.603, 17.338], [-0.646, 4.242, 19.509], [-3.731, 5.888, 19.806], [-6.792, 7.321, 19.736], [-10.0, 8.766, 19.554], [0.195, 1.4, 19.926], [-3.024, 2.946, 20.046], [-5.985, 4.29, 19.834], [-9.265, 5.988, 19.778], [1.909, 5.971, 19.795], [-1.129, 7.386, 19.887], [-4.299, 8.969, 19.82], [-7.499, 10.411, 19.62]]}}], "notes_on_the_results": {"notes": ["in cells 1, 3 and 4 the two interfaces together are rich in the semiconductor's anions, as the search could choose among a face's endings and add atoms; a real contact with fewer to draw on could have another barrier", "at electron barriers under 0.08 eV the Fermi level is inside r²SCAN's own conduction band, whose electrons may hold the barrier up", "in all of its cells the two crystals have mixed, so the interface isn't abrupt: the barrier there is that of the mixed layer found, and not of the contact's own crystal and face, and the interface energy includes the heat of that reaction, as far as this thin cell and short search let it go", "the search could add or remove atoms at the chemical potentials given, as if from a reservoir, and the interface energy includes what that gained; had the two crystals been their only source, with pure elements left over or the alloy's proportions shifted, the same cells would give 0.15 J/m², or less if those elements reacted in turn"]}, "run_times": ["structure search with the learned potential PET-MAD, 6 runs (119 to 182 atoms): 551 to 975 s each on 16 vCPUs (AMD EPYC, Intel Xeon).", "r²SCAN relaxation in our DFT code, 3 runs (119 to 165 atoms): 322 to 405 s each on 16 vCPUs (Intel Xeon).", "r²SCAN single point in our DFT code (153 atoms): 511 s on 60 vCPUs (AMD EPYC).", "r²SCAN relaxation in our DFT code (182 atoms): 282 s on 60 vCPUs (Intel Xeon).", "r²SCAN single point in our DFT code, 2 runs (165 to 182 atoms): 80 to 148 s each on 60 vCPUs (AMD EPYC).", "r²SCAN single point in our DFT code (119 atoms): 82 s on 16 vCPUs (AMD EPYC)."]}